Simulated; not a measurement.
{"formula": "RbAlCrF6", "space_group": "Imma", "property": "magnetic ordering temperature, exchange couplings and magnons", "method": {"name": "r²SCAN+U (U = 1 eV on Cr) fit to collinear orders' energies, with a classical Monte Carlo", "program": "The DFT code and UppASD 6.0.2", "known_error": "On oxides and fluorides with a U it was mostly too low, and came within a quarter of the measured ordering temperature for 7 of 9 in our first test but only 1 of 11 in a second, where it gave 0.1 to 2 times the measured one, and it was far too high for a ferromagnetic iodide."}, "notes": ["These values belong to the calculated collinear order, which may well not be the real one, and another order would have others.", "The couplings are from the energies of collinear orders, with the relaxed crystal held. 14 runs were made, in cells of up to 36 atoms. The k-meshes have 24 to 48 points.", "The Curie–Weiss temperature is much rougher than an ordering temperature, and can have the wrong sign where couplings compete.", "A coupling's neighbours are the number of such pairs that an atom of its first site has, on average.", "With the same couplings, quantum spins S would have mean-field and Curie–Weiss temperatures (S + 1)/S times as large as these classical ones.", "With a U the couplings and magnons may still be too strong. Classical spins order too low, which can hide that in the temperature.", "The remaining notes are on the crystal's structure and ground state.", "In our tests on five chlorides and bromides, the gap in r²SCAN with a U was up to 1.5 eV too narrow. We have tested no fluoride, whose gap may be several eV too narrow.", "r²SCAN+U can choose the wrong magnetic order, or give one to a crystal that really has none."], "caution": "The crystal's structure or ground state is in some doubt; see the notes after the results.", "structure": {"cell": {"a": 7.098, "b": 7.209, "c": 10.043}, "sites": [["Rb", "4e", 0, 0.25, 0.6488], ["Al", "4a", 0, 0, 0], ["Cr", "4c", 0.25, 0.25, 0.25], ["F", "4e", 0, 0.25, 0.3357], ["F", "4e", 0, 0.25, 0.9869], ["F", "16j", 0.1785, 0.0103, 0.1264]], "relaxed_in": "r²SCAN+U (U = 1 eV on Cr)", "starting_structure": "a calculated one from the Alexandria database"}, "values": {"curie_temperature_K": 4.2, "mean_field_temperature_K": 17, "curie_weiss_temperature_K": 17, "model_keeps_the_order": true, "magnon_bandwidth_meV": 4.3, "spin_wave_stiffness_meV_Å2": 1.7, "exchange_stiffness_pJ_per_m": 0.02, "mean_spins_with_what_they_induce_μB": {"Cr": 4.0}, "chief_couplings": [{"pair": "Cr–Cr", "distance_Å": 3.55, "neighbours": 2, "J_meV": 2.08}, {"pair": "Cr–Cr", "distance_Å": 6.18, "neighbours": 4, "J_meV": 0.04}, {"pair": "Cr–Cr", "distance_Å": 7.1, "neighbours": 2, "J_meV": 0.02}, {"pair": "Cr–Cr", "distance_Å": 7.13, "neighbours": 4, "J_meV": 0.01}, {"pair": "Cr–Cr", "distance_Å": 7.13, "neighbours": 4, "J_meV": 0.0}, {"pair": "Cr–Cr", "distance_Å": 7.21, "neighbours": 2, "J_meV": -0.01}]}, "ground_state": {"method": "r²SCAN+U", "program": "dft", "energy_above_hull_meV_per_atom": 10, "magnetic_order": "ferromagnetic", "kind_of_order_is_decided_in_this_method": false}, "notes_on_the_results": {"notes": ["They are fitted to E = −Σ J e·e over pairs of unit vectors, so a positive J favours parallel spins. There are 6 couplings, out to 7.2 Å, which take in those of longer bonds. The fit misses the energies by 0.00 meV per spin, where those energies span 4.3 meV per spin.", "All of one atom's couplings add up to: Cr +4.34 meV.", "In the model this order is stable against every small turn, so no spiral, canting or other order lies lower.", "The magnons are from linear spin-wave theory without anisotropy. Their stiffness is the geometric mean of three principal values that run from 0.37 to 14 meV Å².", "The remaining notes are on the crystal's structure and ground state.", "The lowest calculated mixture of competing phases rests on the fitted energy of Cr, with which that metal's compounds are usually off by 0.1 eV for each of its atoms, and seldom by over 0.3. Alloys and other metal-rich compounds of Cr are left out in r²SCAN+U, and one of them might lower the mixture.", "The magnetic order is undecided, since the lowest states are too close to rank with confidence.", "The gap depends on the order: in r²SCAN+U and on the same k-points, another state, with opposed spins and no net moment, has a gap that is 0.05 eV wider."]}, "run_times": {"this_property": ["r²SCAN+U single point, 2 runs (18 atoms, 48 k-points, spin-polarised): 19 to 26 s each on 4 vCPUs (Intel Xeon).", "r²SCAN+U single point, 12 runs (36 atoms, 24 k-points, spin-polarised): 11 to 73 s each on 16 vCPUs, summing to 4.1 min.", "UppASD, classical Heisenberg Monte Carlo temperature scan with the model's ground state and spin waves (2 spins and 18 couplings per cell, supercells of some thousands of spins): 21 s on 16 vCPUs (AMD EPYC).", "Together these used 75 vCPU-minutes."]}}